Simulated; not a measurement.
{"formula": "Ti3Mn8Al", "space_group": "P3m1", "property": "magnetic ground state among collinear orders", "method": {"name": "r²SCAN", "program": "dft", "known_error": "On metals of V to Ni other than oxides and halides in our tests, it told rightly whether a magnet has a net moment or is an antiferromagnet in 82 of 96, made strong magnets' net moments 14% too large on average, and gave moments to 13 of 22 that have no magnetic order. Its competing phases and elements may have used any of our builds. Put on one zero, their energies agreed within 0.13 meV per atom in nine of ten, but about one magnetic run in fifty ended in another state."}, "notes": ["The moments are spins alone, and a site's is that within a sphere whose radius is about 0.4 of its atom's shortest bond.", "A label such as Ti1 counts that element's sites, in the structure's order.", "Plain r²SCAN's moments in the antiferromagnetic metals that we tested were about right where the measured ones are large, but 1 to 2 μB too high where those are about 2 μB or less. Plain r²SCAN also gives moments, small or large, to many metals that have no magnetic order."], "caution": "Some of these results are doubtful; see the notes after them.", "structure": {"cell": {"a": 4.962, "c": 7.867}, "sites": [["Ti", "1a", 0, 0, 0], ["Ti", "1a", 0, 0, 0.3571], ["Ti", "1b", "1/3", "2/3", 0.5032], ["Mn", "1c", "2/3", "1/3", 0.4289], ["Mn", "1c", "2/3", "1/3", 0.9298], ["Mn", "3d", 0.4942, 0.5058, 0.1817], ["Mn", "3d", 0.8393, 0.1607, 0.68], ["Al", "1b", "1/3", "2/3", 0.867]], "relaxed_in": "r²SCAN", "starting_structure": "a calculated one, made by putting other elements into a structure from the Materials Project or the Crystallography Open Database and relaxing it with the learned potential PET-OMat"}, "values": {"magnetic_order": "antiferromagnetic", "kind_of_order_is_decided_in_this_method": true, "net_moment_μB_per_formula_unit": 0.0, "site_moments_μB": {"Ti1": [0.59, -0.59], "Ti2": [0.35, -0.35], "Ti3": [0.58, -0.58], "Mn1": [2.7, -2.7], "Mn2": [2.84, -2.84], "Mn3": [2.76, -2.76, 2.73, -2.73], "Mn4": [2.85, -2.85, 2.76, -2.76]}, "list_of_orders": [{"order": "the ground state's order (spins opposed in 2/3 of the Mn4–Mn4 pairs at 2.39 Å, all of the Mn1–Mn3 pairs at 2.45 Å, all of the Mn2–Mn3 pairs at 2.47 Å, 2/3 of the Mn3–Ti2 pairs at 2.84 Å and 1/3 of the Mn1–Mn3 pairs at 4.23 Å)", "energy_meV_per_magnetic_atom": -292}, {"order": "spins opposed in 2/3 of the Mn4–Mn4 pairs at 2.39 Å, all of the Mn1–Mn3 pairs at 2.45 Å, none of the Mn2–Mn3 pairs at 2.47 Å, 2/3 of the Mn3–Ti2 pairs at 2.84 Å and 1/3 of the Mn1–Mn3 pairs at 4.23 Å (0.5 μB on only 2/3 of the Ti)", "energy_meV_per_magnetic_atom": -254}, {"order": "spins opposed in none of the Mn4–Mn4 pairs at 2.39 Å, all of the Mn1–Mn3 pairs at 2.45 Å, all of the Mn2–Mn3 pairs at 2.47 Å, all of the Mn3–Ti2 pairs at 2.84 Å and all of the Mn1–Mn3 pairs at 4.23 Å (0.8 μB on Ti)", "energy_meV_per_magnetic_atom": -228}, {"order": "Mn opposed to Ti (spins opposed in none of the Mn4–Mn4 pairs at 2.39 Å, none of the Mn1–Mn3 pairs at 2.45 Å, none of the Mn2–Mn3 pairs at 2.47 Å, all of the Mn3–Ti2 pairs at 2.84 Å and none of the Mn1–Mn3 pairs at 4.23 Å) (1.3 μB on Ti)", "energy_meV_per_magnetic_atom": 0}]}, "ground_state": {"method": "r²SCAN", "program": "dft", "energy_above_hull_meV_per_atom": 35}, "notes_on_the_results": {"notes": ["By their coarse meshes of k-points, the list's energies can be several meV off.", "Spins are opposed in 2/3 of the Mn4–Mn4 pairs at 2.39 Å and in 2/3 of the Mn3–Mn3 pairs at 2.39 Å.", "This is the lowest state found from 71 collinear starts. The list's distances and energies, per Mn, are from rougher runs with fewer k-points, on one structure close to the final one. With the two compared states relaxed and with the full k-points, this state lies 151 meV per Mn below the state whose large Mn spins are parallel. The list leaves out further states, from −214 up.", "In its magnetic order, a distortion strains the crystal by up to 1.6% and shifts atoms by up to 0.10 Å, which is averaged out in the structure that is given.", "In the relaxed state with parallel spins, an ion's moment is under half of its size here, so that difference isn't a coupling of the spins."]}}